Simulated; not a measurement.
{"material": "amorphous Al₀.₈Zn₀.₂O₁.₄ on 4H-SiC", "family": "amorphous insulators on GaN and silicon carbide", "design": {"channel": "4H-SiC", "host": "Al", "guest": "Zn", "share": 0.2, "nitrogen": 0}, "what": "one periodic stack of amorphous Al₀.₈Zn₀.₂O₁.₄ and 4H-SiC(0001), with two interfaces", "formula": "Al40Zn10C120H24O82Si120", "method": "Quenched from the melt with the learned potential PET-MAD, and partly relaxed in r²SCAN with the channel's inner planes held. The barriers use this stack's line-up, HSE06 edges for the channel, and dielectric-dependent PBE0 edges for the vibrating glass. The channel is two mirrored halves, whose backs are capped with hydrogen and face each other across a gap.", "check_against_measurements": {"summary": "Barriers for holes were compared with 18 photoemission values from three groups, mostly of simple oxides on GaN. A change of insulator within one group's values was 0.63 eV off, against 1.03 eV for predicting no change, but among the metal oxides alone it was hardly better than predicting no change. Barriers for electrons failed the same check (1.6 eV off, no better than no change), and oxynitrides, the interface's own dipole and the other properties are unchecked.", "properties": {"barrier for holes": {"bar": "missed, with an error in a change of 0.63 eV, where 0.5 was allowed and predicting no change gives 1.03", "least_change_taken_as_resolved": "0.65 eV"}}, "failed": {"barrier for electrons": "an error in a change of 1.63 eV, against a bar of 0.50 and 1.60 for predicting no change"}}, "known_limit": "Against 12 measured cases on GaN and SiC, ten of this method's conduction edges were within about 0.8 eV, as often high as low. MgO's was about 3 eV too low, and that of an oxide of Al and Ti 1.5 eV too high. So a change in the barrier for electrons between insulators was no better than predicting none.", "caveats": ["By our own rule, a cell is partly crystallised if its cations' strongest Bragg peak is over half a perfect crystal's. Glassy ones have 0.15 to 0.4 of it, and some lie between.", "The hybrid's gaps of these glasses can miss those of real films by about 2 eV either way. Silica's is 9.9 eV against a measured 8.9 (Afanas'ev and Stesmans, 2000), and MgO's barriers on GaN are 2.3 eV for holes and 0.1 for electrons, against a measured 1.2 and 2.8 (Supardan and colleagues, 2019)."], "against_photoemission": "This very pair wasn't compared. In the check's Al₂O₃ on 4H-SiC, the insulator's conduction edge over the channel's valence edge is 0.82 eV below one group's measured value, and the barrier for holes is 0.71 eV above one group's measured value. This design may miss by another amount.", "quench_ps": 13.8, "partly_crystallised": false, "strongest_bragg_peak_of_the_cations": 0.24, "barriers_ev": {"electrons": 0.752, "holes": 2.561}, "r2scan_gap_at_one_k_point_ev": 2.804, "largest_force_left_ev_angstrom": 0.039, "structure_from_learned_potential": {"lattice_angstrom": [[9.228, 5.328, 0.0], [-9.228, 5.328, 0.0], [0.0, 0.0, 46.544]], "sites_fractional": [["Si", 0.9994, 0.4986, 0.5877], ["Si", 0.1628, 0.8306, 0.5884], ["Si", 0.001, 0.9986, 0.5898], ["Si", 0.1681, 0.3369, 0.5907], ["Si", 0.3352, 0.6685, 0.5878], ["Si", 0.336, 0.1672, 0.5887], ["Si", 0.5058, 0.5001, 0.5887], ["Si", 0.6698, 0.8383, 0.5911], ["Si", 0.5, 0.0018, 0.5877], ["Si", 0.6667, 0.328, 0.5862], ["Si", 0.831, 0.6625, 0.5879], ["Si", 0.833, 0.1643, 0.5903], ["C", 0.1677, 0.6661, 0.5747], ["C", 0.3313, 0.9984, 0.5751], ["C", 0.1683, 0.1693, 0.577], ["C", 0.3365, 0.5007, 0.5763], ["C", 0.5023, 0.8347, 0.5762], ["C", 0.5013, 0.3335, 0.5743], ["C", 0.6673, 0.6706, 0.576], ["C", 0.8344, 0.9995, 0.5762], ["C", 0.6681, 0.1635, 0.5744], ["C", 0.8333, 0.4975, 0.5743], ["C", 0.9979, 0.8311, 0.5753], ["C", 0.0003, 0.3313, 0.5761], ["Si", 0.1669, 0.6667, 0.5344], ["Si", 0.3327, 0.9998, 0.5346], ["Si", 0.1668, 0.1675, 0.5354], ["Si", 0.3336, 0.4997, 0.535], ["Si", 0.5007, 0.8335, 0.5349], ["Si", 0.4999, 0.3335, 0.5343], ["Si", 0.6668, 0.6681, 0.535], ["Si", 0.8331, 0.9995, 0.5353], ["Si", 0.6672, 0.166, 0.5343], ["Si", 0.8335, 0.4996, 0.5342], ["Si", 0.9995, 0.8331, 0.5348], ["Si", 0.9999, 0.3324, 0.5351], ["C", 0.1667, 0.5, 0.5213], ["C", 0.3333, 0.8333, 0.5213], ["C", 0.1667, 1.0, 0.5213], ["C", 0.3333, 0.3333, 0.5213], ["C", 0.5, 0.6667, 0.5213], ["C", 0.5, 0.1667, 0.5213], ["C", 0.6667, 0.5, 0.5213], ["C", 0.8333, 0.8333, 0.5213], ["C", 0.6667, 1.0, 0.5213], ["C", 0.8333, 0.3333, 0.5213], ["C", 0.0, 0.6667, 0.5213], ["C", 0.0, 0.1667, 0.5213], ["Si", 0.1667, 0.5, 0.4806], ["Si", 0.3333, 0.8333, 0.4806], ["Si", 0.1667, 1.0, 0.4806], ["Si", 0.3333, 0.3333, 0.4806], ["Si", 0.5, 0.6667, 0.4806], ["Si", 0.5, 0.1667, 0.4806], ["Si", 0.6667, 0.5, 0.4806], ["Si", 0.8333, 0.8333, 0.4806], ["Si", 0.6667, 1.0, 0.4806], ["Si", 0.8333, 0.3333, 0.4806], ["Si", 0.0, 0.6667, 0.4806], ["Si", 0.0, 0.1667, 0.4806], ["C", 0.1667, 0.6667, 0.467], ["C", 0.3333, 0.0, 0.467], ["C", 0.1667, 0.1667, 0.467], ["C", 0.3333, 0.5, 0.467], ["C", 0.5, 0.8333, 0.467], ["C", 0.5, 0.3333, 0.467], ["C", 0.6667, 0.6667, 0.467], ["C", 0.8333, 0.0, 0.467], ["C", 0.6667, 0.1667, 0.467], ["C", 0.8333, 0.5, 0.467], ["C", 0.0, 0.8333, 0.467], ["C", 0.0, 0.3333, 0.467], ["Si", 0.1667, 0.6667, 0.4265], ["Si", 0.3333, 0.0, 0.4265], ["Si", 0.1667, 0.1667, 0.4265], ["Si", 0.3333, 0.5, 0.4265], ["Si", 0.5, 0.8333, 0.4265], ["Si", 0.5, 0.3333, 0.4265], ["Si", 0.6667, 0.6667, 0.4265], ["Si", 0.8333, 0.0, 0.4265], ["Si", 0.6667, 0.1667, 0.4265], ["Si", 0.8333, 0.5, 0.4265], ["Si", 0.0, 0.8333, 0.4265], ["Si", 0.0, 0.3333, 0.4265], ["C", 1.0, 0.5, 0.4131], ["C", 0.1667, 0.8333, 0.4131], ["C", 0.0, 0.0, 0.4131], ["C", 0.1667, 0.3333, 0.4131], ["C", 0.3333, 0.6667, 0.4131], ["C", 0.3333, 0.1667, 0.4131], ["C", 0.5, 0.5, 0.4131], ["C", 0.6667, 0.8333, 0.4131], ["C", 0.5, 1.0, 0.4131], ["C", 0.6667, 0.3333, 0.4131], ["C", 0.8333, 0.6667, 0.4131], ["C", 0.8333, 0.1667, 0.4131], ["Si", 1.0, 0.5, 0.3724], ["Si", 0.1667, 0.8333, 0.3724], ["Si", 0.0, 0.0, 0.3724], ["Si", 0.1667, 0.3333, 0.3724], ["Si", 0.3333, 0.6667, 0.3724], ["Si", 0.3333, 0.1667, 0.3724], ["Si", 0.5, 0.5, 0.3724], ["Si", 0.6667, 0.8333, 0.3724], ["Si", 0.5, 1.0, 0.3724], ["Si", 0.6667, 0.3333, 0.3724], ["Si", 0.8333, 0.6667, 0.3724], ["Si", 0.8333, 0.1667, 0.3724], ["C", 0.1667, 0.6667, 0.3588], ["C", 0.3333, 0.0, 0.3588], ["C", 0.1667, 0.1667, 0.3588], ["C", 0.3333, 0.5, 0.3588], ["C", 0.5, 0.8333, 0.3588], ["C", 0.5, 0.3333, 0.3588], ["C", 0.6667, 0.6667, 0.3588], ["C", 0.8333, 0.0, 0.3588], ["C", 0.6667, 0.1667, 0.3588], ["C", 0.8333, 0.5, 0.3588], ["C", 0.0, 0.8333, 0.3588], ["C", 0.0, 0.3333, 0.3588], ["H", 0.1667, 0.6667, 0.3359], ["H", 0.3333, 0.0, 0.3359], ["H", 0.1667, 0.1667, 0.3359], ["H", 0.3333, 0.5, 0.3359], ["H", 0.5, 0.8333, 0.3359], ["H", 0.5, 0.3333, 0.3359], ["H", 0.6667, 0.6667, 0.3359], ["H", 0.8333, 0.0, 0.3359], ["H", 0.6667, 0.1667, 0.3359], ["H", 0.8333, 0.5, 0.3359], ["H", 0.0, 0.8333, 0.3359], ["H", 0.0, 0.3333, 0.3359], ["Si", 0.9956, 0.5065, 0.999], ["Si", 0.1686, 0.8442, 0.9991], ["Si", 0.0036, 0.0093, 0.0005], ["Si", 0.1617, 0.3365, 0.9992], ["Si", 0.3322, 0.6744, 0.9986], ["Si", 0.3333, 0.1765, 0.002], ["Si", 0.4973, 0.5107, 0.9986], ["Si", 0.6665, 0.8405, 0.0008], ["Si", 0.4996, 0.0103, 0.0001], ["Si", 0.6665, 0.3438, 0.0018], ["Si", 0.8374, 0.6755, 0.0003], ["Si", 0.8277, 0.1722, 0.9989], ["C", 0.1655, 0.674, 0.0118], ["C", 0.3334, 0.0077, 0.0137], ["C", 0.1666, 0.1741, 0.0144], ["C", 0.3293, 0.5052, 0.0126], ["C", 0.4992, 0.8412, 0.0132], ["C", 0.4987, 0.3437, 0.0134], ["C", 0.6669, 0.6727, 0.013], ["C", 0.8343, 0.0076, 0.0126], ["C", 0.6654, 0.1736, 0.0139], ["C", 0.8334, 0.508, 0.0144], ["C", 0.0025, 0.8422, 0.0136], ["C", 0.9963, 0.3382, 0.0124], ["Si", 0.1665, 0.6679, 0.0533], ["Si", 0.3332, 0.0008, 0.0543], ["Si", 0.1666, 0.1679, 0.0546], ["Si", 0.3325, 0.5008, 0.0535], ["Si", 0.4996, 0.8346, 0.0539], ["Si", 0.4997, 0.3357, 0.0543], ["Si", 0.6664, 0.6672, 0.0539], ["Si", 0.8336, 0.0015, 0.0539], ["Si", 0.6668, 0.1675, 0.0543], ["Si", 0.8337, 0.5014, 0.0544], ["Si", 0.0007, 0.8347, 0.0541], ["Si", 0.9993, 0.3342, 0.0535], ["C", 0.1667, 0.5, 0.0675], ["C", 0.3333, 0.8333, 0.0675], ["C", 0.1667, 1.0, 0.0675], ["C", 0.3333, 0.3333, 0.0675], ["C", 0.5, 0.6667, 0.0675], ["C", 0.5, 0.1667, 0.0675], ["C", 0.6667, 0.5, 0.0675], ["C", 0.8333, 0.8333, 0.0675], ["C", 0.6667, 1.0, 0.0675], ["C", 0.8333, 0.3333, 0.0675], ["C", 0.0, 0.6667, 0.0675], ["C", 0.0, 0.1667, 0.0675], ["Si", 0.1667, 0.5, 0.1082], ["Si", 0.3333, 0.8333, 0.1082], ["Si", 0.1667, 1.0, 0.1082], ["Si", 0.3333, 0.3333, 0.1082], ["Si", 0.5, 0.6667, 0.1082], ["Si", 0.5, 0.1667, 0.1082], ["Si", 0.6667, 0.5, 0.1082], ["Si", 0.8333, 0.8333, 0.1082], ["Si", 0.6667, 1.0, 0.1082], ["Si", 0.8333, 0.3333, 0.1082], ["Si", 0.0, 0.6667, 0.1082], ["Si", 0.0, 0.1667, 0.1082], ["C", 0.1667, 0.6667, 0.1217], ["C", 0.3333, 0.0, 0.1217], ["C", 0.1667, 0.1667, 0.1217], ["C", 0.3333, 0.5, 0.1217], ["C", 0.5, 0.8333, 0.1217], ["C", 0.5, 0.3333, 0.1217], ["C", 0.6667, 0.6667, 0.1217], ["C", 0.8333, 0.0, 0.1217], ["C", 0.6667, 0.1667, 0.1217], ["C", 0.8333, 0.5, 0.1217], ["C", 0.0, 0.8333, 0.1217], ["C", 0.0, 0.3333, 0.1217], ["Si", 0.1667, 0.6667, 0.1623], ["Si", 0.3333, 0.0, 0.1623], ["Si", 0.1667, 0.1667, 0.1623], ["Si", 0.3333, 0.5, 0.1623], ["Si", 0.5, 0.8333, 0.1623], ["Si", 0.5, 0.3333, 0.1623], ["Si", 0.6667, 0.6667, 0.1623], ["Si", 0.8333, 0.0, 0.1623], ["Si", 0.6667, 0.1667, 0.1623], ["Si", 0.8333, 0.5, 0.1623], ["Si", 0.0, 0.8333, 0.1623], ["Si", 0.0, 0.3333, 0.1623], ["C", 1.0, 0.5, 0.1757], ["C", 0.1667, 0.8333, 0.1757], ["C", 0.0, 0.0, 0.1757], ["C", 0.1667, 0.3333, 0.1757], ["C", 0.3333, 0.6667, 0.1757], ["C", 0.3333, 0.1667, 0.1757], ["C", 0.5, 0.5, 0.1757], ["C", 0.6667, 0.8333, 0.1757], ["C", 0.5, 1.0, 0.1757], ["C", 0.6667, 0.3333, 0.1757], ["C", 0.8333, 0.6667, 0.1757], ["C", 0.8333, 0.1667, 0.1757], ["Si", 1.0, 0.5, 0.2164], ["Si", 0.1667, 0.8333, 0.2164], ["Si", 0.0, 0.0, 0.2164], ["Si", 0.1667, 0.3333, 0.2164], ["Si", 0.3333, 0.6667, 0.2164], ["Si", 0.3333, 0.1667, 0.2164], ["Si", 0.5, 0.5, 0.2164], ["Si", 0.6667, 0.8333, 0.2164], ["Si", 0.5, 1.0, 0.2164], ["Si", 0.6667, 0.3333, 0.2164], ["Si", 0.8333, 0.6667, 0.2164], ["Si", 0.8333, 0.1667, 0.2164], ["C", 0.1667, 0.6667, 0.2299], ["C", 0.3333, 0.0, 0.2299], ["C", 0.1667, 0.1667, 0.2299], ["C", 0.3333, 0.5, 0.2299], ["C", 0.5, 0.8333, 0.2299], ["C", 0.5, 0.3333, 0.2299], ["C", 0.6667, 0.6667, 0.2299], ["C", 0.8333, 0.0, 0.2299], ["C", 0.6667, 0.1667, 0.2299], ["C", 0.8333, 0.5, 0.2299], ["C", 0.0, 0.8333, 0.2299], ["C", 0.0, 0.3333, 0.2299], ["H", 0.1667, 0.6667, 0.2529], ["H", 0.3333, 0.0, 0.2529], ["H", 0.1667, 0.1667, 0.2529], ["H", 0.3333, 0.5, 0.2529], ["H", 0.5, 0.8333, 0.2529], ["H", 0.5, 0.3333, 0.2529], ["H", 0.6667, 0.6667, 0.2529], ["H", 0.8333, 0.0, 0.2529], ["H", 0.6667, 0.1667, 0.2529], ["H", 0.8333, 0.5, 0.2529], ["H", 0.0, 0.8333, 0.2529], ["H", 0.0, 0.3333, 0.2529], ["O", 0.8477, 0.1551, 0.7944], ["O", 0.4047, 0.0047, 0.6726], ["Al", 0.0376, 0.9877, 0.66], ["O", 0.2558, 0.331, 0.8193], ["Al", 0.5016, 0.6951, 0.9477], ["Al", 0.823, 0.5193, 0.939], ["Zn", 0.2965, 0.9001, 0.8616], ["O", 0.8028, 0.1626, 0.9631], ["O", 0.9703, 0.636, 0.7189], ["O", 0.4967, 0.0103, 0.6231], ["Al", 0.1839, 0.3326, 0.8876], ["Al", 0.3753, 0.7914, 0.8083], ["O", 0.153, 0.6239, 0.6685], ["Al", 0.6012, 0.8992, 0.8869], ["Al", 0.4931, 0.1564, 0.6433], ["O", 0.7742, 0.5105, 0.8258], ["Al", 0.5118, 0.1625, 0.8828], ["Zn", 0.7154, 0.7106, 0.9033], ["O", 0.7876, 0.5142, 0.6712], ["Al", 0.9003, 0.1561, 0.8823], ["O", 0.8985, 0.0258, 0.6744], ["Zn", 0.3112, 0.8466, 0.6446], ["Al", 0.8221, 0.3793, 0.8456], ["O", 0.0337, 0.0678, 0.7767], ["Al", 0.3398, 0.0385, 0.945], ["Zn", 0.9753, 0.6593, 0.6491], ["O", 0.8722, 0.428, 0.7702], ["O", 0.2465, 0.7341, 0.8368], ["O", 0.7541, 0.044, 0.9049], ["Al", 0.3677, 0.493, 0.8359], ["Al", 0.1641, 0.518, 0.6403], ["O", 0.0193, 0.0195, 0.9648], ["O", 0.4881, 0.3062, 0.7182], ["O", 0.3534, 0.1716, 0.6236], ["O", 0.9797, 0.8133, 0.6743], ["O", 0.18, 0.8742, 0.9634], ["O", 0.8121, 0.0778, 0.736], ["Al", 0.1722, 0.2467, 0.7893], ["Al", 0.659, 0.2085, 0.944], ["O", 0.7949, 0.6575, 0.8719], ["O", 0.0103, 0.5046, 0.6229], ["O", 0.5207, 0.7666, 0.6898], ["Al", 0.9579, 0.347, 0.7901], ["O", 0.8227, 0.1521, 0.6251], ["Al", 0.9101, 0.46, 0.7337], ["O", 0.9466, 0.911, 0.726], ["O", 0.6589, 0.8377, 0.9654], ["O", 0.5218, 0.0175, 0.7286], ["O", 0.1096, 0.3585, 0.7717], ["O", 0.8134, 0.6319, 0.6224], ["O", 0.8856, 0.8759, 0.9199], ["O", 0.0243, 0.3088, 0.9033], ["O", 0.5343, 0.3123, 0.6655], ["O", 0.6638, 0.8493, 0.628], ["O", 0.5444, 0.7478, 0.9117], ["Al", 0.1376, 0.6449, 0.7051], ["Al", 0.4543, 0.3755, 0.7495], ["Al", 0.0028, 0.8359, 0.9405], ["O", 0.6527, 0.3279, 0.8677], ["Zn", 0.3217, 0.312, 0.6545], ["O", 0.3192, 0.8273, 0.7767], ["Al", 0.6225, 0.8116, 0.8216], ["O", 0.673, 0.5258, 0.9221], ["Al", 0.6482, 0.4064, 0.6971], ["O", 0.3307, 0.6685, 0.6245], ["O", 0.6745, 0.6069, 0.7081], ["O", 0.1809, 0.0262, 0.9231], ["O", 0.2337, 0.4812, 0.863], ["O", 0.1004, 0.1998, 0.7224], ["O", 0.3008, 0.7909, 0.7148], ["Al", 0.67, 0.4688, 0.641], ["O", 0.4962, 0.0369, 0.9646], ["O", 0.5535, 0.9415, 0.8166], ["Al", 0.1592, 0.0376, 0.8838], ["O", 0.7331, 0.8581, 0.7918], ["O", 0.0825, 0.4737, 0.7228], ["O", 0.2853, 0.2406, 0.7625], ["O", 0.0003, 0.9946, 0.6241], ["O", 0.7567, 0.3238, 0.7154], ["Al", 0.7176, 0.4154, 0.7933], ["Zn", 0.3403, 0.1215, 0.6998], ["Al", 0.9281, 0.0548, 0.7115], ["O", 0.4919, 0.532, 0.9634], ["Al", 0.3427, 0.9127, 0.7448], ["O", 0.3265, 0.1788, 0.9659], ["O", 0.3367, 0.1093, 0.8698], ["O", 0.5029, 0.4947, 0.8554], ["Al", 0.1787, 0.1803, 0.9453], ["O", 0.6557, 0.315, 0.6215], ["O", 0.9752, 0.535, 0.8681], ["Al", 0.6634, 0.4981, 0.8559], ["O", 1.0, 0.4331, 0.8227], ["O", 0.599, 0.4356, 0.7721], ["O", 0.6711, 0.8555, 0.8572], ["Zn", 0.4821, 0.4006, 0.9272], ["O", 0.4947, 0.161, 0.9215], ["O", 0.0711, 0.1413, 0.8755], ["Al", 0.1242, 0.5529, 0.8484], ["O", 0.8628, 0.6846, 0.9656], ["Al", 0.4955, 0.5969, 0.7034], ["Al", 0.8788, 0.7359, 0.7064], ["Zn", 0.8128, 0.9844, 0.9399], ["O", 0.7963, 0.3486, 0.9233], ["O", 0.1787, 0.3663, 0.6266], ["O", 0.4945, 0.9824, 0.8785], ["Zn", 0.5043, 0.6684, 0.6472], ["O", 0.816, 0.1956, 0.8533], ["O", 0.2026, 0.1259, 0.6732], ["O", 0.5268, 0.5017, 0.6242], ["O", 0.6943, 0.2622, 0.8128], ["Al", 0.7085, 0.1126, 0.8211], ["O", 0.6661, 0.3493, 0.967], ["O", 0.3776, 0.4884, 0.7329], ["Zn", 0.9752, 0.3593, 0.9385], ["O", 0.2835, 0.3104, 0.9159], ["O", 0.1008, 0.8577, 0.8729], ["O", 0.669, 0.0542, 0.6818], ["Al", 0.1792, 0.3836, 0.7359], ["O", 0.3948, 0.5007, 0.6725], ["O", 0.3491, 0.6853, 0.9638], ["O", 0.4384, 0.6621, 0.8157], ["O", 0.9777, 0.5028, 0.9643], ["O", 0.2469, 0.0019, 0.7352], ["O", 0.1495, 0.8192, 0.6234], ["Al", 0.7587, 0.0203, 0.6519], ["Al", 0.8455, 0.0142, 0.7741], ["Al", 0.1346, 0.0708, 0.7452], ["O", 0.9741, 0.6769, 0.92], ["Al", 0.9619, 0.6831, 0.8824], ["O", 0.1447, 0.3098, 0.9642], ["Al", 0.6998, 0.135, 0.7175], ["Al", 0.4779, 0.908, 0.6955]]}, "structure_after_r2scan": {"lattice_angstrom": [[9.228, 5.328, 0.0], [-9.228, 5.328, 0.0], [0.0, 0.0, 46.544]], "sites_fractional": [["Si", 0.9992, 0.4955, 0.5875], ["Si", 0.1628, 0.8279, 0.5886], ["Si", 0.0006, 0.9947, 0.5899], ["Si", 0.1675, 0.3326, 0.5906], ["Si", 0.3349, 0.665, 0.5879], ["Si", 0.3359, 0.164, 0.5887], ["Si", 0.5059, 0.4967, 0.5889], ["Si", 0.6693, 0.8343, 0.5911], ["Si", 0.4998, 0.9986, 0.5874], ["Si", 0.6668, 0.3252, 0.5861], ["Si", 0.8308, 0.6591, 0.5884], ["Si", 0.8326, 0.1603, 0.5906], ["C", 0.1677, 0.6636, 0.5748], ["C", 0.331, 0.9957, 0.575], ["C", 0.1678, 0.1656, 0.577], ["C", 0.3364, 0.4976, 0.5764], ["C", 0.5018, 0.8314, 0.5762], ["C", 0.5011, 0.3306, 0.5743], ["C", 0.6673, 0.6673, 0.5761], ["C", 0.8344, 0.9965, 0.5763], ["C", 0.6685, 0.1609, 0.5744], ["C", 0.8333, 0.495, 0.5743], ["C", 0.9976, 0.828, 0.5755], ["C", 0.9995, 0.3281, 0.5762], ["Si", 0.167, 0.6664, 0.5345], ["Si", 0.3325, 0.9992, 0.5346], ["Si", 0.1667, 0.1669, 0.5355], ["Si", 0.3338, 0.4993, 0.5351], ["Si", 0.5007, 0.833, 0.5349], ["Si", 0.4998, 0.333, 0.5343], ["Si", 0.667, 0.6677, 0.5351], ["Si", 0.8331, 0.999, 0.5354], ["Si", 0.6674, 0.1656, 0.5343], ["Si", 0.8335, 0.4992, 0.5342], ["Si", 0.9992, 0.8323, 0.5349], ["Si", 0.9996, 0.3316, 0.5352], ["C", 0.1667, 0.5, 0.5213], ["C", 0.3333, 0.8333, 0.5213], ["C", 0.1667, 1.0, 0.5213], ["C", 0.3333, 0.3333, 0.5213], ["C", 0.5, 0.6667, 0.5213], ["C", 0.5, 0.1667, 0.5213], ["C", 0.6667, 0.5, 0.5213], ["C", 0.8333, 0.8333, 0.5213], ["C", 0.6667, 1.0, 0.5213], ["C", 0.8333, 0.3333, 0.5213], ["C", 0.0, 0.6667, 0.5213], ["C", 0.0, 0.1667, 0.5213], ["Si", 0.1667, 0.5, 0.4806], ["Si", 0.3333, 0.8333, 0.4806], ["Si", 0.1667, 1.0, 0.4806], ["Si", 0.3333, 0.3333, 0.4806], ["Si", 0.5, 0.6667, 0.4806], ["Si", 0.5, 0.1667, 0.4806], ["Si", 0.6667, 0.5, 0.4806], ["Si", 0.8333, 0.8333, 0.4806], ["Si", 0.6667, 1.0, 0.4806], ["Si", 0.8333, 0.3333, 0.4806], ["Si", 0.0, 0.6667, 0.4806], ["Si", 0.0, 0.1667, 0.4806], ["C", 0.1667, 0.6667, 0.467], ["C", 0.3333, 0.0, 0.467], ["C", 0.1667, 0.1667, 0.467], ["C", 0.3333, 0.5, 0.467], ["C", 0.5, 0.8333, 0.467], ["C", 0.5, 0.3333, 0.467], ["C", 0.6667, 0.6667, 0.467], ["C", 0.8333, 0.0, 0.467], ["C", 0.6667, 0.1667, 0.467], ["C", 0.8333, 0.5, 0.467], ["C", 0.0, 0.8333, 0.467], ["C", 0.0, 0.3333, 0.467], ["Si", 0.1667, 0.6667, 0.4265], ["Si", 0.3333, 0.0, 0.4265], ["Si", 0.1667, 0.1667, 0.4265], ["Si", 0.3333, 0.5, 0.4265], ["Si", 0.5, 0.8333, 0.4265], ["Si", 0.5, 0.3333, 0.4265], ["Si", 0.6667, 0.6667, 0.4265], ["Si", 0.8333, 0.0, 0.4265], ["Si", 0.6667, 0.1667, 0.4265], ["Si", 0.8333, 0.5, 0.4265], ["Si", 0.0, 0.8333, 0.4265], ["Si", 0.0, 0.3333, 0.4265], ["C", 1.0, 0.5, 0.4131], ["C", 0.1667, 0.8333, 0.4131], ["C", 0.0, 0.0, 0.4131], ["C", 0.1667, 0.3333, 0.4131], ["C", 0.3333, 0.6667, 0.4131], ["C", 0.3333, 0.1667, 0.4131], ["C", 0.5, 0.5, 0.4131], ["C", 0.6667, 0.8333, 0.4131], ["C", 0.5, 1.0, 0.4131], ["C", 0.6667, 0.3333, 0.4131], ["C", 0.8333, 0.6667, 0.4131], ["C", 0.8333, 0.1667, 0.4131], ["Si", 1.0, 0.5, 0.3724], ["Si", 0.1667, 0.8333, 0.3724], ["Si", 0.0, 0.0, 0.3724], ["Si", 0.1667, 0.3333, 0.3724], ["Si", 0.3333, 0.6667, 0.3724], ["Si", 0.3333, 0.1667, 0.3724], ["Si", 0.5, 0.5, 0.3724], ["Si", 0.6667, 0.8333, 0.3724], ["Si", 0.5, 1.0, 0.3724], ["Si", 0.6667, 0.3333, 0.3724], ["Si", 0.8333, 0.6667, 0.3724], ["Si", 0.8333, 0.1667, 0.3724], ["C", 0.1667, 0.6667, 0.3588], ["C", 0.3333, 0.0, 0.3588], ["C", 0.1667, 0.1667, 0.3588], ["C", 0.3333, 0.5, 0.3588], ["C", 0.5, 0.8333, 0.3588], ["C", 0.5, 0.3333, 0.3588], ["C", 0.6667, 0.6667, 0.3588], ["C", 0.8333, 0.0, 0.3588], ["C", 0.6667, 0.1667, 0.3588], ["C", 0.8333, 0.5, 0.3588], ["C", 0.0, 0.8333, 0.3588], ["C", 0.0, 0.3333, 0.3588], ["H", 0.1667, 0.6667, 0.3359], ["H", 0.3333, 0.0, 0.3359], ["H", 0.1667, 0.1667, 0.3359], ["H", 0.3333, 0.5, 0.3359], ["H", 0.5, 0.8333, 0.3359], ["H", 0.5, 0.3333, 0.3359], ["H", 0.6667, 0.6667, 0.3359], ["H", 0.8333, 0.0, 0.3359], ["H", 0.6667, 0.1667, 0.3359], ["H", 0.8333, 0.5, 0.3359], ["H", 0.0, 0.8333, 0.3359], ["H", 0.0, 0.3333, 0.3359], ["Si", 0.9953, 0.501, 0.999], ["Si", 0.1677, 0.839, 0.9993], ["Si", 0.0025, 0.0056, 0.0004], ["Si", 0.1619, 0.3324, 0.9991], ["Si", 0.3327, 0.6703, 0.9985], ["Si", 0.3331, 0.1718, 0.002], ["Si", 0.4973, 0.5058, 0.9989], ["Si", 0.666, 0.836, 0.0007], ["Si", 0.499, 0.0057, 0.0006], ["Si", 0.6664, 0.3391, 0.0017], ["Si", 0.8373, 0.6706, 0.0001], ["Si", 0.8267, 0.1673, 0.9991], ["C", 0.1653, 0.6697, 0.0117], ["C", 0.3325, 0.0034, 0.0139], ["C", 0.1667, 0.1703, 0.0143], ["C", 0.3293, 0.5014, 0.0126], ["C", 0.4992, 0.8375, 0.0132], ["C", 0.4988, 0.3393, 0.0133], ["C", 0.6672, 0.6689, 0.0129], ["C", 0.8335, 0.0034, 0.0127], ["C", 0.6649, 0.1699, 0.0141], ["C", 0.8331, 0.5038, 0.0144], ["C", 0.0017, 0.8386, 0.0134], ["C", 0.9965, 0.334, 0.0124], ["Si", 0.1664, 0.667, 0.0532], ["Si", 0.3329, 0.0001, 0.0543], ["Si", 0.1666, 0.1673, 0.0544], ["Si", 0.3322, 0.5, 0.0535], ["Si", 0.4996, 0.834, 0.0539], ["Si", 0.4997, 0.335, 0.0541], ["Si", 0.6666, 0.6665, 0.0538], ["Si", 0.8335, 0.0007, 0.0538], ["Si", 0.6667, 0.167, 0.0543], ["Si", 0.8335, 0.5007, 0.0543], ["Si", 0.0005, 0.8342, 0.054], ["Si", 0.9993, 0.3334, 0.0535], ["C", 0.1667, 0.5, 0.0675], ["C", 0.3333, 0.8333, 0.0675], ["C", 0.1667, 1.0, 0.0675], ["C", 0.3333, 0.3333, 0.0675], ["C", 0.5, 0.6667, 0.0675], ["C", 0.5, 0.1667, 0.0675], ["C", 0.6667, 0.5, 0.0675], ["C", 0.8333, 0.8333, 0.0675], ["C", 0.6667, 1.0, 0.0675], ["C", 0.8333, 0.3333, 0.0675], ["C", 0.0, 0.6667, 0.0675], ["C", 0.0, 0.1667, 0.0675], ["Si", 0.1667, 0.5, 0.1082], ["Si", 0.3333, 0.8333, 0.1082], ["Si", 0.1667, 1.0, 0.1082], ["Si", 0.3333, 0.3333, 0.1082], ["Si", 0.5, 0.6667, 0.1082], ["Si", 0.5, 0.1667, 0.1082], ["Si", 0.6667, 0.5, 0.1082], ["Si", 0.8333, 0.8333, 0.1082], ["Si", 0.6667, 1.0, 0.1082], ["Si", 0.8333, 0.3333, 0.1082], ["Si", 0.0, 0.6667, 0.1082], ["Si", 0.0, 0.1667, 0.1082], ["C", 0.1667, 0.6667, 0.1217], ["C", 0.3333, 0.0, 0.1217], ["C", 0.1667, 0.1667, 0.1217], ["C", 0.3333, 0.5, 0.1217], ["C", 0.5, 0.8333, 0.1217], ["C", 0.5, 0.3333, 0.1217], ["C", 0.6667, 0.6667, 0.1217], ["C", 0.8333, 0.0, 0.1217], ["C", 0.6667, 0.1667, 0.1217], ["C", 0.8333, 0.5, 0.1217], ["C", 0.0, 0.8333, 0.1217], ["C", 0.0, 0.3333, 0.1217], ["Si", 0.1667, 0.6667, 0.1623], ["Si", 0.3333, 0.0, 0.1623], ["Si", 0.1667, 0.1667, 0.1623], ["Si", 0.3333, 0.5, 0.1623], ["Si", 0.5, 0.8333, 0.1623], ["Si", 0.5, 0.3333, 0.1623], ["Si", 0.6667, 0.6667, 0.1623], ["Si", 0.8333, 0.0, 0.1623], ["Si", 0.6667, 0.1667, 0.1623], ["Si", 0.8333, 0.5, 0.1623], ["Si", 0.0, 0.8333, 0.1623], ["Si", 0.0, 0.3333, 0.1623], ["C", 1.0, 0.5, 0.1757], ["C", 0.1667, 0.8333, 0.1757], ["C", 0.0, 0.0, 0.1757], ["C", 0.1667, 0.3333, 0.1757], ["C", 0.3333, 0.6667, 0.1757], ["C", 0.3333, 0.1667, 0.1757], ["C", 0.5, 0.5, 0.1757], ["C", 0.6667, 0.8333, 0.1757], ["C", 0.5, 1.0, 0.1757], ["C", 0.6667, 0.3333, 0.1757], ["C", 0.8333, 0.6667, 0.1757], ["C", 0.8333, 0.1667, 0.1757], ["Si", 1.0, 0.5, 0.2164], ["Si", 0.1667, 0.8333, 0.2164], ["Si", 0.0, 0.0, 0.2164], ["Si", 0.1667, 0.3333, 0.2164], ["Si", 0.3333, 0.6667, 0.2164], ["Si", 0.3333, 0.1667, 0.2164], ["Si", 0.5, 0.5, 0.2164], ["Si", 0.6667, 0.8333, 0.2164], ["Si", 0.5, 1.0, 0.2164], ["Si", 0.6667, 0.3333, 0.2164], ["Si", 0.8333, 0.6667, 0.2164], ["Si", 0.8333, 0.1667, 0.2164], ["C", 0.1667, 0.6667, 0.2299], ["C", 0.3333, 0.0, 0.2299], ["C", 0.1667, 0.1667, 0.2299], ["C", 0.3333, 0.5, 0.2299], ["C", 0.5, 0.8333, 0.2299], ["C", 0.5, 0.3333, 0.2299], ["C", 0.6667, 0.6667, 0.2299], ["C", 0.8333, 0.0, 0.2299], ["C", 0.6667, 0.1667, 0.2299], ["C", 0.8333, 0.5, 0.2299], ["C", 0.0, 0.8333, 0.2299], ["C", 0.0, 0.3333, 0.2299], ["H", 0.1667, 0.6667, 0.2529], ["H", 0.3333, 0.0, 0.2529], ["H", 0.1667, 0.1667, 0.2529], ["H", 0.3333, 0.5, 0.2529], ["H", 0.5, 0.8333, 0.2529], ["H", 0.5, 0.3333, 0.2529], ["H", 0.6667, 0.6667, 0.2529], ["H", 0.8333, 0.0, 0.2529], ["H", 0.6667, 0.1667, 0.2529], ["H", 0.8333, 0.5, 0.2529], ["H", 0.0, 0.8333, 0.2529], ["H", 0.0, 0.3333, 0.2529], ["O", 0.8532, 0.1304, 0.7951], ["O", 0.4099, 0.9889, 0.673], ["Al", 0.0385, 0.9693, 0.6595], ["O", 0.2585, 0.3074, 0.8194], ["Al", 0.5025, 0.6855, 0.9478], ["Al", 0.8244, 0.504, 0.9395], ["Zn", 0.3003, 0.8801, 0.8618], ["O", 0.7999, 0.1542, 0.9636], ["O", 0.9731, 0.6144, 0.7193], ["O", 0.4965, 0.0051, 0.6227], ["Al", 0.1859, 0.3138, 0.8877], ["Al", 0.3802, 0.7688, 0.8085], ["O", 0.151, 0.6059, 0.6689], ["Al", 0.605, 0.8811, 0.8869], ["Al", 0.4944, 0.1494, 0.6427], ["O", 0.7785, 0.4859, 0.8254], ["Al", 0.5148, 0.1441, 0.8828], ["Zn", 0.7197, 0.6948, 0.9023], ["O", 0.7886, 0.4999, 0.6713], ["Al", 0.9042, 0.135, 0.8826], ["O", 0.9009, 0.0082, 0.6745], ["Zn", 0.3134, 0.8389, 0.644], ["Al", 0.8263, 0.3564, 0.8455], ["O", 0.037, 0.0422, 0.777], ["Al", 0.3407, 0.0303, 0.9451], ["Zn", 0.9755, 0.6436, 0.6488], ["O", 0.8756, 0.4019, 0.7702], ["O", 0.2515, 0.713, 0.837], ["O", 0.7585, 0.0239, 0.905], ["Al", 0.371, 0.4695, 0.8359], ["Al", 0.1629, 0.5081, 0.6399], ["O", 0.0171, 0.0164, 0.9645], ["O", 0.4916, 0.2806, 0.7184], ["O", 0.3546, 0.1668, 0.6236], ["O", 0.9806, 0.7957, 0.6743], ["O", 0.1788, 0.8656, 0.9636], ["O", 0.8147, 0.055, 0.7364], ["Al", 0.1754, 0.2213, 0.7894], ["Al", 0.6599, 0.1973, 0.9445], ["O", 0.7999, 0.6367, 0.8714], ["O", 0.0105, 0.4995, 0.6227], ["O", 0.5224, 0.7455, 0.6897], ["Al", 0.9617, 0.322, 0.7902], ["O", 0.823, 0.1443, 0.6254], ["Al", 0.9137, 0.4375, 0.7337], ["O", 0.9476, 0.8874, 0.7261], ["O", 0.6587, 0.8302, 0.9653], ["O", 0.526, 0.9965, 0.7289], ["O", 0.1129, 0.3333, 0.7717], ["O", 0.8132, 0.6261, 0.6229], ["O", 0.8905, 0.8586, 0.9194], ["O", 0.026, 0.2879, 0.9038], ["O", 0.5357, 0.3006, 0.6656], ["O", 0.6635, 0.8414, 0.6279], ["O", 0.5457, 0.7304, 0.9116], ["Al", 0.1409, 0.6241, 0.7055], ["Al", 0.4571, 0.3502, 0.7495], ["Al", 0.006, 0.8176, 0.9401], ["O", 0.657, 0.307, 0.8675], ["Zn", 0.319, 0.294, 0.6554], ["O", 0.3257, 0.806, 0.7768], ["Al", 0.6265, 0.7871, 0.822], ["O", 0.6757, 0.5124, 0.9221], ["Al", 0.6505, 0.3869, 0.6972], ["O", 0.3299, 0.6618, 0.6247], ["O", 0.6748, 0.5843, 0.7087], ["O", 0.1831, 0.0145, 0.9231], ["O", 0.2375, 0.4603, 0.8628], ["O", 0.1023, 0.1759, 0.7226], ["O", 0.3051, 0.7704, 0.7149], ["Al", 0.6703, 0.4618, 0.6413], ["O", 0.4949, 0.03, 0.9652], ["O", 0.5588, 0.9177, 0.8167], ["Al", 0.1622, 0.0179, 0.8839], ["O", 0.7373, 0.8324, 0.7921], ["O", 0.0864, 0.4518, 0.723], ["O", 0.2882, 0.2159, 0.7625], ["O", 0.9996, 0.9869, 0.6242], ["O", 0.7607, 0.3034, 0.715], ["Al", 0.7211, 0.3892, 0.7931], ["Zn", 0.3412, 0.0985, 0.6998], ["Al", 0.9299, 0.0319, 0.7117], ["O", 0.4929, 0.5237, 0.9635], ["Al", 0.3469, 0.8912, 0.7449], ["O", 0.3263, 0.1707, 0.9658], ["O", 0.3395, 0.0899, 0.8697], ["O", 0.5082, 0.4729, 0.8549], ["Al", 0.1784, 0.172, 0.9454], ["O", 0.6562, 0.3104, 0.6213], ["O", 0.9794, 0.5138, 0.868], ["Al", 0.669, 0.4768, 0.8555], ["O", 0.0042, 0.4098, 0.8227], ["O", 0.602, 0.4086, 0.772], ["O", 0.675, 0.834, 0.8576], ["Zn", 0.4846, 0.3916, 0.9281], ["O", 0.4965, 0.1473, 0.9213], ["O", 0.0746, 0.1223, 0.8756], ["Al", 0.1278, 0.5319, 0.8481], ["O", 0.8658, 0.6756, 0.9655], ["Al", 0.4966, 0.5752, 0.7038], ["Al", 0.8806, 0.7127, 0.7062], ["Zn", 0.8194, 0.9677, 0.9402], ["O", 0.798, 0.3344, 0.9234], ["O", 0.1763, 0.358, 0.6264], ["O", 0.4991, 0.9647, 0.8785], ["Zn", 0.503, 0.6549, 0.6478], ["O", 0.8202, 0.1738, 0.8535], ["O", 0.2041, 0.1044, 0.6732], ["O", 0.528, 0.4965, 0.6244], ["O", 0.6974, 0.2364, 0.8125], ["Al", 0.7133, 0.0888, 0.8215], ["O", 0.6679, 0.3416, 0.9668], ["O", 0.3802, 0.4637, 0.7332], ["Zn", 0.9758, 0.3445, 0.9388], ["O", 0.2873, 0.2994, 0.9163], ["O", 0.1055, 0.8374, 0.8734], ["O", 0.6727, 0.0343, 0.6822], ["Al", 0.1818, 0.3597, 0.7359], ["O", 0.3932, 0.4811, 0.6731], ["O", 0.3514, 0.6796, 0.9638], ["O", 0.442, 0.6386, 0.8158], ["O", 0.9754, 0.4907, 0.9644], ["O", 0.2485, 0.9778, 0.7352], ["O", 0.1509, 0.8159, 0.6237], ["Al", 0.7642, 0.0084, 0.6516], ["Al", 0.8494, 0.9892, 0.7745], ["Al", 0.1362, 0.046, 0.7453], ["O", 0.9774, 0.6585, 0.92], ["Al", 0.9659, 0.6618, 0.8824], ["O", 0.1454, 0.3042, 0.964], ["Al", 0.7036, 0.1142, 0.7178], ["Al", 0.4821, 0.8894, 0.6954]]}, "definitions": "The barrier for holes is the channel's valence edge less the insulator's, and that for electrons is the insulator's conduction edge less the channel's. By our own rule, the glass's valence edge passes over one filled level for every 20 anions, which in oxides usually puts it 0.2 to 0.7 eV under the highest, and with nitrogen can put it further. Its conduction edge passes over up to as many empty levels that are spread over fewer than ten atoms.", "run_times": ["r²SCAN and HSE06 on the channel's crystal (8 atoms): 8 s on 16 vCPUs (Intel Xeon).", "melt, quench and vibrations of the glass with PET-MAD, 6 runs (132 atoms): 2,350 to 3,470 s each on 4 vCPUs (AMD EPYC).", "r²SCAN relaxation of the glass in the DFT code, 6 runs (132 atoms): 108 to 522 s each on 16 vCPUs (AMD EPYC, Intel Xeon).", "levels of the glass in the DFT code, once with HSE06 and twice with dielectric-dependent PBE0, 6 runs (132 atoms): 245 to 534 s each on 16 vCPUs (AMD EPYC, Intel Xeon).", "melt and quench of the insulator on the channel with PET-MAD, 10 runs (300 atoms): 749 to 1,697 s each on 16 vCPUs (AMD EPYC, Intel Xeon).", "r²SCAN relaxation of the stack in the DFT code, 10 runs (396 atoms): 155 to 373 s each on 16 vCPUs (AMD EPYC, Intel Xeon)."]}